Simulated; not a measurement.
{"formula": "C8H17NO8", "space_group": "P-1", "property": "electric field gradients and quadrupole couplings", "method": {"name": "r²SCAN+rVV10", "program": "dft", "known_error": "In our tests on 74 crystals, 83 quadrupole couplings of various elements lay typically 10% from the measured ones, and within 25% four times in five, though small ones can be far off."}, "notes": ["The gradients are for atoms at rest. Vzz is the tensor's principal value of largest size. A coupling is the size of eQVzz/h, for the isotope's tabulated quadrupole moment Q (Stone, IAEA, INDC(NDS)-0833, 2021). A site's number counts its element's sites in the structure's order.", "Our tests had no ²H, and no ¹⁴N in a molecule. Where water or a CH₃, NH₃ or NH₄ group turns, a measured coupling is an average, and can be far smaller.", "The remaining notes are on the crystal's structure and ground state.", "In a crystal of molecules, the gap in r²SCAN+rVV10 was typically 35 to 45% narrower than by G₀W₀ in our tests."], "caution": "Some of these results are doubtful; see the notes after them.", "structure": {"cell": {"a": 7.583, "b": 8.039, "c": 9.995, "alpha": 98.72, "beta": 106.97, "gamma": 105.23}, "sites": [["C", "2i", 0.0705, 0.171, 0.3892], ["C", "2i", 0.087, 0.7856, 0.5579], ["C", "2i", 0.2269, 0.3467, 0.4069], ["C", "2i", 0.2794, 0.8155, 0.2093], ["C", "2i", 0.2865, 0.5623, 0.0388], ["C", "2i", 0.3109, 0.9264, 0.1037], ["C", "2i", 0.3147, 0.6845, 0.9406], ["C", "2i", 0.3954, 0.3121, 0.3678], ["H", "2i", 0.077, 0.8745, 0.8174], ["H", "2i", 0.1099, 0.5368, 0.3725], ["H", "2i", 0.1388, 0.0959, 0.4591], ["H", "2i", 0.1242, 0.7568, 0.1895], ["H", "2i", 0.1329, 0.4883, 0.0122], ["H", "2i", 0.1677, 0.2935, 0.7004], ["H", "2i", 0.1784, 0.1379, 0.772], ["H", "2i", 0.2399, 0.0274, 0.1097], ["H", "2i", 0.2483, 0.6112, 0.8278], ["H", "2i", 0.2835, 0.4181, 0.521], ["H", "2i", 0.3223, 0.5814, 0.2525], ["H", "2i", 0.351, 0.8944, 0.3206], ["H", "2i", 0.3638, 0.4668, 0.0324], ["H", "2i", 0.4065, 0.8017, 0.5852], ["H", "2i", 0.4673, 0.9915, 0.1284], ["H", "2i", 0.4705, 0.7493, 0.9628], ["H", "2i", 0.5142, 0.7149, 0.2238], ["O", "2i", 0.0028, 0.9336, 0.7539], ["O", "2i", 0.026, 0.6852, 0.4325], ["O", "2i", 0.1473, 0.4469, 0.3168], ["O", "2i", 0.2247, 0.8172, 0.9595], ["O", "2i", 0.2563, 0.2581, 0.7753], ["O", "2i", 0.2609, 0.8503, 0.6407], ["O", "2i", 0.4457, 0.367, 0.2732], ["O", "2i", 0.4818, 0.2211, 0.4486], ["N", "2i", 0.3615, 0.6681, 0.1913]], "relaxed_in": "r²SCAN+rVV10", "starting_structure": "a measured one from the Crystallography Open Database"}, "values": {"sites": {"C1": {"Vzz_1e21_V_per_m2": 3.21, "asymmetry": 0.34}, "C2": {"Vzz_1e21_V_per_m2": 3.94, "asymmetry": 0.35}, "C3": {"Vzz_1e21_V_per_m2": 3.08, "asymmetry": 0.4}, "C4": {"Vzz_1e21_V_per_m2": 3.46, "asymmetry": 0.2}, "C5": {"Vzz_1e21_V_per_m2": 3.5, "asymmetry": 0.23}, "C6": {"Vzz_1e21_V_per_m2": 4.04, "asymmetry": 0.33}, "C7": {"Vzz_1e21_V_per_m2": 4.07, "asymmetry": 0.32}, "C8": {"Vzz_1e21_V_per_m2": 3.86, "asymmetry": 0.76}, "H1": {"Vzz_1e21_V_per_m2": 3.25, "asymmetry": 0.18, "isotope": "2H", "quadrupole_coupling_size_MHz": 0.225, "highest_NQR_line_MHz": 0.179}, "H2": {"Vzz_1e21_V_per_m2": 2.8, "asymmetry": 0.18, "isotope": "2H", "quadrupole_coupling_size_MHz": 0.193, "highest_NQR_line_MHz": 0.154}, "H3": {"Vzz_1e21_V_per_m2": 2.62, "asymmetry": 0.06, "isotope": "2H", "quadrupole_coupling_size_MHz": 0.181, "highest_NQR_line_MHz": 0.138}, "H4": {"Vzz_1e21_V_per_m2": 2.69, "asymmetry": 0.07, "isotope": "2H", "quadrupole_coupling_size_MHz": 0.186, "highest_NQR_line_MHz": 0.142}, "H5": {"Vzz_1e21_V_per_m2": 2.76, "asymmetry": 0.07, "isotope": "2H", "quadrupole_coupling_size_MHz": 0.191, "highest_NQR_line_MHz": 0.147}, "H6": {"Vzz_1e21_V_per_m2": 3.36, "asymmetry": 0.11, "isotope": "2H", "quadrupole_coupling_size_MHz": 0.232, "highest_NQR_line_MHz": 0.181}, "H7": {"Vzz_1e21_V_per_m2": 3.4, "asymmetry": 0.14, "isotope": "2H", "quadrupole_coupling_size_MHz": 0.235, "highest_NQR_line_MHz": 0.184}, "H8": {"Vzz_1e21_V_per_m2": 2.69, "asymmetry": 0.09, "isotope": "2H", "quadrupole_coupling_size_MHz": 0.186, "highest_NQR_line_MHz": 0.144}, "H9": {"Vzz_1e21_V_per_m2": 2.74, "asymmetry": 0.08, "isotope": "2H", "quadrupole_coupling_size_MHz": 0.19, "highest_NQR_line_MHz": 0.146}, "H10": {"Vzz_1e21_V_per_m2": 2.56, "asymmetry": 0.06, "isotope": "2H", "quadrupole_coupling_size_MHz": 0.177, "highest_NQR_line_MHz": 0.135}, "H11": {"Vzz_1e21_V_per_m2": 2.53, "asymmetry": 0.04, "isotope": "2H", "quadrupole_coupling_size_MHz": 0.175, "highest_NQR_line_MHz": 0.133}, "H12": {"Vzz_1e21_V_per_m2": 2.7, "asymmetry": 0.06, "isotope": "2H", "quadrupole_coupling_size_MHz": 0.187, "highest_NQR_line_MHz": 0.143}, "H13": {"Vzz_1e21_V_per_m2": 2.77, "asymmetry": 0.03, "isotope": "2H", "quadrupole_coupling_size_MHz": 0.192, "highest_NQR_line_MHz": 0.145}, "H14": {"Vzz_1e21_V_per_m2": 1.5, "asymmetry": 0.14, "isotope": "2H", "quadrupole_coupling_size_MHz": 0.104, "highest_NQR_line_MHz": 0.081}, "H15": {"Vzz_1e21_V_per_m2": 2.53, "asymmetry": 0.06, "isotope": "2H", "quadrupole_coupling_size_MHz": 0.175, "highest_NQR_line_MHz": 0.134}, "H16": {"Vzz_1e21_V_per_m2": 2.61, "asymmetry": 0.09, "isotope": "2H", "quadrupole_coupling_size_MHz": 0.18, "highest_NQR_line_MHz": 0.139}, "H17": {"Vzz_1e21_V_per_m2": 2.11, "asymmetry": 0.01, "isotope": "2H", "quadrupole_coupling_size_MHz": 0.146, "highest_NQR_line_MHz": 0.11}, "O1": {"Vzz_1e21_V_per_m2": 15.7, "asymmetry": 0.98, "isotope": "17O", "quadrupole_coupling_size_MHz": 9.69, "highest_NQR_line_MHz": 2.57}, "O2": {"Vzz_1e21_V_per_m2": -11.9, "asymmetry": 0.71, "isotope": "17O", "quadrupole_coupling_size_MHz": 7.37, "highest_NQR_line_MHz": 2.04}, "O3": {"Vzz_1e21_V_per_m2": 15.8, "asymmetry": 0.87, "isotope": "17O", "quadrupole_coupling_size_MHz": 9.79, "highest_NQR_line_MHz": 2.65}, "O4": {"Vzz_1e21_V_per_m2": -19.1, "asymmetry": 0.8, "isotope": "17O", "quadrupole_coupling_size_MHz": 11.8, "highest_NQR_line_MHz": 3.24}, "O5": {"Vzz_1e21_V_per_m2": -12.7, "asymmetry": 0.82, "isotope": "17O", "quadrupole_coupling_size_MHz": 7.89, "highest_NQR_line_MHz": 2.15}, "O6": {"Vzz_1e21_V_per_m2": -11.8, "asymmetry": 0.54, "isotope": "17O", "quadrupole_coupling_size_MHz": 7.3, "highest_NQR_line_MHz": 2.08}, "O7": {"Vzz_1e21_V_per_m2": -15.0, "asymmetry": 0.03, "isotope": "17O", "quadrupole_coupling_size_MHz": 9.26, "highest_NQR_line_MHz": 2.78}, "O8": {"Vzz_1e21_V_per_m2": 11.8, "asymmetry": 0.11, "isotope": "17O", "quadrupole_coupling_size_MHz": 7.29, "highest_NQR_line_MHz": 2.18}, "N": {"Vzz_1e21_V_per_m2": -2.94, "asymmetry": 0.93, "Vzz_axis": "at 36° to the line to its nearest atom, an H", "isotope": "14N", "quadrupole_coupling_size_MHz": 1.46, "highest_NQR_line_MHz": 1.43}}}, "ground_state": {"method": "r²SCAN+rVV10", "program": "dft", "energy_above_hull_meV_per_atom": 160, "magnetic_order": "none"}, "notes_on_the_results": {"notes": ["By Löwdin's projections, N's p orbital along the axis of Vzz holds 1.43 electrons, and the two across it 1.27 each on average. These counts move charge from anions to cations, so they compare only between sites with like neighbours, and to about 0.03 electron. In our tests an imbalance of under 0.2 electron followed the gradient poorly.", "Where the asymmetry is near 1, Vzz's sign and axis say little."]}, "run_times": {"this_property": ["r²SCAN+rVV10 single point with electric field gradients (68 atoms, 80 k-points): 20 s on 16 vCPUs (AMD EPYC).", "r²SCAN+rVV10 single point (68 atoms, 80 k-points): 69 s on 16 vCPUs (Intel Xeon).", "Together these used 24 vCPU-minutes."]}}